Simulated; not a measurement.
{"formula": "AuO", "space_group": "P2_1/c", "property": "elastic stiffness", "method": {"name": "r²SCAN, from the stresses under strains of about 1% with the atoms relaxed, at 0 K", "program": "dft", "known_error": "In our tests of r²SCAN on semiconductors and insulators without moments, the bulk modulus was typically 6% from the measured one (167 crystals), and the shear modulus 4%, mostly too high (57). The strained cells have tetrahedra with Blöchl's correction."}, "notes": ["The constants are the independent ones, in Voigt's notation, with x along a and y in the plane of a and b.", "The first three moduli are a polycrystal's, as Hill's means of Reuss's and Voigt's bounds, and they give the sound speeds and the Debye temperature. The hydrostatic bulk modulus is a single crystal's, in the limit of zero pressure. The minimum conductivity is Cahill's estimate of what vibrations alone would carry in the same solid fully disordered, at high temperature, and isn't the crystal's.", "An elastically stable crystal can still have unstable vibrations.", "The values leave out spin–orbit coupling."], "caution": "Some of these results are doubtful; see the notes after them.", "structure": {"cell": {"a": 5.898, "b": 3.783, "c": 5.64, "beta": 110.34}, "sites": [["Au", "2a", 0, 0, 0], ["Au", "2d", 0.5, 0, 0.5], ["O", "4e", 0.1942, 0.2269, 0.809]], "relaxed_in": "r²SCAN", "starting_structure": "a calculated one from the Open Quantum Materials Database"}, "values": {"bulk_modulus_GPa": 90.2, "shear_modulus_GPa": 28.2, "young_modulus_GPa": 76.5, "poisson_ratio": 0.36, "elastically_stable": true, "elastic_constants_GPa": {"C11": 151, "C12": 89.4, "C13": 94.0, "C22": 80.9, "C23": 70.8, "C33": 179, "C44": 25.4, "C55": 33.2, "C66": 57.6, "C15": 2.4, "C25": 1.0, "C35": -14.7, "C46": -9.9}, "density_g_per_cm3": 12.0, "hydrostatic_bulk_modulus_GPa": 78.2, "bulk_modulus_bounds_GPa": [78.2, 102], "shear_modulus_bounds_GPa": [22.6, 33.7], "universal_anisotropy_index": 2.8, "bulk_over_shear_modulus": 3.2, "young_moduli_along_x_y_z_GPa": [49.9, 26.0, 105], "linear_compressibilities_along_x_y_z_per_TPa": [-2.45, 13.8, 1.45], "longitudinal_sound_speed_km_per_s": 3.26, "transverse_sound_speed_km_per_s": 1.53, "mean_sound_speed_km_per_s": 1.73, "debye_temperature_K": 209, "minimum_lattice_thermal_conductivity_W_per_m_K": 0.59}, "ground_state": {"method": "r²SCAN", "program": "dft", "energy_above_hull_meV_per_atom": 11, "magnetic_order": "none"}, "notes_on_the_results": {"notes": ["The crystal is so anisotropic that its polycrystal's shear modulus, and what follows from that, is only a rough guide.", "The remaining notes are on the crystal's structure and ground state.", "Another structure of this formula, one from OQMD in space group C2/c, lies 7 meV per atom below the crystal.", "In r²SCAN, a gap as narrow as this crystal's is often half the real one, or less."]}, "run_times": {"this_property": ["r²SCAN relaxation in a fixed cell for the elastic constants, 8 runs (8 atoms, 2,592 k-points): from 26 s (3 steps) to 49 s (4 steps) on 16 vCPUs (AMD EPYC), summing to 5.1 min."]}}